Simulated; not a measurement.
{"formula": "Sr2In3", "space_group": "Fdd2", "property": "plasma frequency and Fermi velocity", "method": {"name": "r²SCAN", "program": "The DFT code and BoltzTraP2 26.3.1", "known_error": "In our tests on 28 metals, its plasma frequencies missed the measured ones by 13% in the median and were mostly too high, most of all in the magnets Fe and FeSn, at 1.7 and 2.6 times the measured."}, "notes": ["BoltzTraP2 interpolated the bands from 129 irreducible k-points. The sums over the Fermi surface are at 300 K, without spin–orbit coupling. The plasma frequency is Drude's, unscreened. All electrons are taken to have one mean free path λ, which isn't calculated. Correlations that make electrons heavier are left out."], "structure": {"cell": {"a": 11.327, "b": 16.853, "c": 6.705}, "sites": [["Sr", "16b", 0.0783, 0.1973, 0], ["In", "8a", 0, 0, 0.1928], ["In", "16b", 0.0724, 0.1216, 0.5122]], "relaxed_in": "r²SCAN", "starting_structure": "a calculated one from the Alexandria database"}, "values": {"plasma_frequency_eV": 2.71, "rms_fermi_velocity_1e5_m_per_s": 4.5, "resistivity_times_mean_free_path_1e-16_ohm_m2": 32.8, "lowest_plasma_frequency_eV": 2.31, "highest_plasma_frequency_eV": 3.21, "resistivity_times_mean_free_path_along_best_axis_1e-16_ohm_m2": 26.2, "resistivity_times_mean_free_path_along_worst_axis_1e-16_ohm_m2": 38.1}, "ground_state": {"method": "r²SCAN", "program": "dft", "energy_above_hull_meV_per_atom": 46, "magnetic_order": "none"}, "notes_on_the_results": {"notes": ["The plasma frequency is 3.21 eV along a, 2.52 along c and 2.31 along b, with a root mean square of 2.71. On their own k-mesh, these sums have 0.44 states per eV and atom at the Fermi level.", "The resistivity times λ is 26.2 × 10⁻¹⁶ Ω m² along a, 37.3 along b and 38.1 along c, with a harmonic mean of 32.8."]}, "run_times": {"this_property": ["r²SCAN single point with band energies, 3 runs (10 atoms, 144 k-points): from 11 s (bands at 48 k-points) to 27 s (bands at 320 k-points) on 16 vCPUs (AMD EPYC), summing to 58 s.", "BoltzTraP2, band interpolation and Boltzmann transport, 2 runs (10 atoms, 5 bands): 4 s (48 irreducible k-points) and 4 s (129 irreducible k-points) on 4 vCPUs (AMD EPYC).", "Together these used 16 vCPU-minutes."]}}